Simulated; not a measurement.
{"formula": "KHF2", "space_group": "I4/mcm", "property": "the optical frequencies, with the atoms that move in each", "method": {"name": "lattice dynamics at Γ, starting from the crystal as relaxed in LAK", "program": "VASP 6.6.1", "run_in": "LAK", "as_run": ["VASP calculated the vibrations at Γ from displacements in LAK, for the relaxed crystal."], "in_general": "The harmonic frequencies at the zone centre of the primitive cell are calculated in the ground state's own method and magnetic order, for a metal or an insulator. They leave out the longitudinal shift, anharmonicity and the rest of the zone, so they can't show that a crystal is stable. Against 15 or more crystals' measurements, r²SCAN's and HSE06's highest frequency was typically 2 or 3% off, more if soft. Our DFT code gives the force constants, or VASP the forces on displaced atoms, from which our own scripts take them. The scripts impose the crystal's symmetry and the acoustic sum rule, and find the modes."}, "notes": ["VASP calculated the vibrations at Γ from displacements in LAK, for the relaxed crystal."], "structure": {"cell": {"a": 5.552, "c": 6.633}, "sites": [["K", "4a", 0, 0, 0.25], ["H", "4d", 0, 0.5, 0], ["F", "8h", 0.1454, 0.6454, 0]], "relaxed_in": "LAK", "starting_structure": "a measured one from the Crystallography Open Database"}, "values": {"lowest_optical_vibration_at_Γ_in_cm⁻¹": 102, "highest_vibration_at_Γ_without_the_longitudinal_shift_in_cm⁻¹": 1282}, "notes_on_the_results": {"notes": ["Optical vibrations at Γ in cm⁻¹, each with the element that has the largest share of its kinetic energy: 102 (×2, 52% F), 137 (97% F), 146 (×2, 72% F), 150 (60% K), 178 (100% F), 178 (×2, 52% K), 190 (50% K), 217 (×2, 75% F), 241 (60% F), 637 (100% F), 647 (100% F), 1148 (×2, 98% H), 1227 (98% H), 1281 (×2, 97% H), 1282 (97% H). In a polar crystal these are the transverse frequencies.", "Each element's frequency in cm⁻¹, if one of its atoms moved in every primitive cell, all in step, with the other atoms held, as a root mean square over sites and directions: K 149, H 1215 and F 328. The root mean square of all the frequencies at Γ, with the three acoustic ones as zero, is 654 cm⁻¹."]}, "run_times": {"this_calculation": ["VASP, LAK forces in one displaced cell for Γ phonons, 7 runs (8 atoms, 5×5×5 k-mesh): 27 to 72 s each on 16 vCPUs, summing to 5.3 min."]}}